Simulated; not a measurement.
{"formula": "K2LiEuCl6", "space_group": "Fm-3m", "property": "electric field gradients and quadrupole couplings", "method": {"name": "r²SCAN+rVV10", "program": "dft", "known_error": "In our tests on 74 crystals, none a known magnet or with a U, 83 quadrupole couplings lay typically 10% from the measured ones, but small ones can be far off, and in four salts with nearly degenerate d orbitals Fe's Mössbauer splittings were mostly 1.6 to 3 times too large."}, "notes": ["The gradients are for atoms at rest. Vzz is the tensor's principal value of largest size. A coupling is the size of eQVzz/h, for the isotope's tabulated quadrupole moment Q (Stone, IAEA, INDC(NDS)-0833, 2021).", "Spin–orbit coupling is left out, which can move the gradients at and beside Eu. In our tests it moved some heavy elements' by next to nothing, and Bi's in Bi₂Se₃ by over half.", "The gradients are those of the magnetic state, whose order, uneven filling of the orbitals or slight distortion can give a site a gradient or an asymmetry that the structure's symmetry forbids. Where it makes a site's atoms differ, the largest is given. An NQR line leaves out the hyperfine field of that order, which would split it.", "The remaining notes are on the crystal's structure and ground state.", "r²SCAN puts Eu's filled 4f levels too high, which narrows the gap of a compound of divalent Eu or closes it, and its volume can be 5% too small. It also binds trivalent Eu too weakly, by about 0.6 eV for each Eu atom beyond its usual error, in our test against measurement.", "Beside the open 4f shell of trivalent Ce, Eu or Yb, the gap in r²SCAN+rVV10 usually opens at the 4f levels, and was 4 to 8 times too narrow in our tests on five oxides.", "r²SCAN+rVV10 can choose the wrong magnetic order, or give one to a crystal that really has none."], "caution": "The crystal's structure or ground state is in some doubt; see the notes after the results.", "structure": {"cell": {"a": 10.273}, "sites": [["K", "8c", 0.25, 0.25, 0.25], ["Li", "4a", 0, 0, 0], ["Eu", "4b", 0.5, 0.5, 0.5], ["Cl", "24e", 0.2422, 0, 0]], "relaxed_in": "r²SCAN+rVV10", "starting_structure": "a calculated one from the Materials Project"}, "values": {"sites": {"K": {"Vzz_1e21_V_per_m2": -0.123, "asymmetry": 0.0, "isotope": "39K", "quadrupole_coupling_size_MHz": 0.179, "highest_NQR_line_MHz": 0.09}, "Li": {"Vzz_1e21_V_per_m2": 0.0}, "Eu": {"Vzz_1e21_V_per_m2": null}, "Cl": {"Vzz_1e21_V_per_m2": 3.23, "asymmetry": 0.25, "Vzz_axis": "at 14° to its shortest bond (to Li)", "isotope": "35Cl", "quadrupole_coupling_size_MHz": 6.39, "highest_NQR_line_MHz": 3.23}}}, "ground_state": {"method": "r²SCAN+rVV10", "program": "dft", "energy_above_hull_meV_per_atom": 73, "magnetic_order": "ferromagnetic", "kind_of_order_is_decided_in_this_method": false}, "notes_on_the_results": {"notes": ["In 10²¹ V/m², Vzz comes out as +1.16 (asymmetry 0.00) at Eu. That isn't given as a value, since the f shell isn't half full, and this calculation can't be relied on for which of its orbitals are filled.", "By Löwdin's projections, Cl's p orbital along the axis of Vzz holds 1.81 electrons, and the two across it 1.88 each on average. These counts move charge from anions to cations, so they compare only between sites with like neighbours, and to about 0.03 electron. In our tests an imbalance of under 0.2 electron followed the gradient poorly.", "The remaining notes are on the crystal's structure and ground state.", "Its Eu has a moment of about 6 μB, which marks it as trivalent, or nearly so. The real trivalent ion has no moment in its ground state, since its orbital moment, which is left out here, cancels its spin. r²SCAN+rVV10 also puts its one empty majority-spin 4f level at or just above the Fermi level, which closes any real gap or makes it far too narrow.", "The magnetic order is undecided, since the lowest states are too close to rank with confidence. The spins lie 7.2 Å or more apart and hardly couple, so they would be paramagnetic at all but the lowest temperatures.", "A distortion to a lower symmetry strains the crystal by up to 1.5% and shifts atoms by up to 0.08 Å, which is averaged out in the structure that is given."]}, "run_times": {"this_property": ["r²SCAN+rVV10 single point with electric field gradients (10 atoms, 5×5×5 k-mesh, spin-polarised): 56 s on 4 vCPUs (Intel Xeon).", "r²SCAN+rVV10 single point (10 atoms, 5×5×5 k-mesh, spin-polarised): 81 s on 4 vCPUs (Intel Xeon).", "Together these used 9.1 vCPU-minutes."]}}